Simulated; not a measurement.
{"formula": "PbNb2O6", "space_group": "R3", "property": "refractive index and optical absorption", "method": {"name": "r²SCAN by independent particles, moved to HSE06's gap, without excitons, local fields, phonons or spin–orbit coupling", "program": "dft", "known_error": "In our tests on 54 crystals with direct gaps over 1.2 eV, it missed the refractive index measured below the gap by 3% on average, while Abbe numbers were about a quarter too high, and absorption near the edge was often only half the measured."}, "notes": ["If p, d or f levels of Pb form a band edge, spin–orbit coupling mixes them, which can brighten a weak or forbidden transition, though not one that parity forbids, and can shrink the spread between polarisations.", "The onsets share the error of HSE06's gap. In our tests on 35 oxides of early transition metals to which it gave over 4 eV, HSE06's gap was always wider than the measured one, mostly an edge of absorption, by 1.0 eV on average.", "Coordinates of k are in the reciprocal axes of the conventional cell.", "The remaining notes are on the crystal's structure and ground state.", "The crystal's structure is within 0.1 Å of space group R-3.", "In a wide-gap oxide of Ti, V, Nb, Ta, Mo or W, the gap in r²SCAN is typically 0 to 15% below the measured edge of absorption, by our tests."], "values": {"refractive_index_at_long_wavelengths": 2.28, "electronic_permittivity": 5.18, "refractive_index_at_589_nm": 2.35, "refractive_index_at_589_nm_by_polarisation": {"across c": 2.33, "along c": 2.4}, "birefringence_at_long_wavelengths": 0.062, "birefringence_at_589_nm": 0.067, "abbe_number": 22, "onset_of_direct_absorption_at_1_per_μm_eV": 4.44, "onset_above_band_gap_eV": 0.36, "onset_of_direct_absorption_at_10_per_μm_eV": 4.9, "direct_absorption_at_589_nm_per_μm": 0, "efficiency_of_an_ideal_solar_cell_0.5_μm_thick_by_direct_absorption_percent": 0.0}, "measured": ["Measured on Pb(NbO3)2 (phase not stated): refractive index 2.6 (at 671 nm, greatest principal value).", "Measured on PbNb2O6 (changbaiite (trigonal), R3m): refractive index 2.476 (at 589 nm, in the basal plane).", "Measured on PbNb2O6 (changbaiite (trigonal), R3m): refractive index 2.485 (at 589 nm, along c).", "Measured on PbNb2O6 (changbaiite, R3m): refractive index 2.485 (at 589 nm, in the basal plane).", "Measured on PbNb2O6 (changbaiite, R3m): refractive index 2.476 (at 589 nm, along c)."], "structure": {"cell": {"a": 10.515, "c": 11.62}, "sites": [["Pb", "3a", 0, 0, 0], ["Pb", "3a", 0, 0, 0.3177], ["Pb", "3a", 0, 0, 0.6392], ["Nb", "9b", 0.0043, 0.6526, 0.838], ["Nb", "9b", 0.0186, 0.3377, 0.1352], ["O", "9b", 0.0017, 0.2806, 0.3173], ["O", "9b", 0.0283, 0.5143, 0.4545], ["O", "9b", 0.0546, 0.669, 0.9892], ["O", "9b", 0.0951, 0.1908, 0.1304], ["O", "9b", 0.1808, 0.362, 0.5184], ["O", "9b", 0.1917, 0.0962, 0.5099]], "relaxed_in": "r²SCAN", "starting_structure": "a calculated one from the Materials Project"}, "ground_state": {"method": "r²SCAN", "program": "dft", "energy_above_hull_meV_per_atom": 0, "magnetic_order": "none"}, "notes_on_the_results": {"notes": ["Every transition is moved up by 0.90 eV, which makes the least direct gap 4.10 eV, as in HSE06. The band gap in HSE06 is 4.08 eV, and without phonons nothing is absorbed between the two.", "The transition across r²SCAN's least direct gap, at a point near k = (0.32, 0.34, 0.49), is weak: its Kane energy 2|p|²/m is 0.01 eV, as a mean over polarisations (0.02 across c and 0.00 along c). The first transition at that point whose mean Kane energy is 1 eV or more lies 1.24 eV higher.", "Direct absorption that is under 1 per μm, but can still matter in a thick piece, begins at the least direct gap of 4.10 eV.", "Some polarisation reaches 1 per μm at 4.43 eV, and at 4.56 eV all of them do, a spread of 0.13 eV. By axis, it is first reached at 4.43 eV across c and 4.56 eV along c.", "Up to 11 eV, the mean ε₂, smoothed, has peaks of 8.9 at 6.7 eV and 4.6 at 10.2 eV."]}, "run_times": {"this_property": ["HSE06 single point with band energies (27 atoms, 3×3×3 k-mesh, bands at 5 k-points): 84 s on 16 vCPUs (AMD EPYC).", "r²SCAN single point with independent-particle optics, 2 runs (27 atoms, 54 k-points): 54 s (1 k-point for the optics, 73 empty bands) and 21 min (110 empty bands) on 4 vCPUs (AMD EPYC).", "Together these used 1.9 vCPU-hours."]}}